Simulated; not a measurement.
{"formula": "La2NiO4", "space_group": "P4_2/ncm", "property": "dielectric response", "method": {"name": "PBEsol+U (U = 6.2 eV on Ni) perturbation theory, at 0 K, in its magnetic order and averaged over that order's domains", "program": "dft", "known_error": "In our tests of PBEsol on magnetic insulators, nearly all with a U, the electronic permittivity was typically 17% above the measured one (17 crystals, whose mean errors ran from 5 to 40%), and the static one typically 15% off, mostly too high, and at worst by about 43% (19, many measured at room temperature)."}, "notes": ["The indices and the reflectance, at normal incidence, hold well below the gap and above the vibrations, and the polarisability is by Clausius and Mossotti's relation. A single permittivity is a mean over directions, and the single index and the reflectance follow from the mean electronic permittivity. The principal indices are listed lowest first, and the birefringence is their spread.", "Tensors have x along a and y in the plane of a and b, and a Born tensor is that of the atom at its site's listed position, with a row for each direction of the field. An element's sites are numbered in the structure's order.", "The listed frequencies are harmonic, at Γ and transverse, with each degenerate set given once. Stability away from Γ wasn't calculated.", "The remaining notes are on the crystal's structure and ground state.", "In our tests on oxides of divalent Mn or Ni, the gap in r²SCAN with a U was mostly too narrow, by up to 1.8 eV.", "r²SCAN+U can choose the wrong magnetic order, or give one to a crystal that really has none."], "structure": {"origin_choice": 2, "cell": {"a": 5.549, "c": 12.436}, "sites": [["La", "8i", 0.0103, 0.0103, 0.1366], ["Ni", "4c", 0, 0, 0.5], ["O", "4a", 0.75, 0.25, 0], ["O", "4e", 0.25, 0.25, 0.4802], ["O", "8i", 0.0392, 0.0392, 0.6778]], "relaxed_in": "r²SCAN+U (U = 2.4 eV on Ni)", "starting_structure": "a measured one from the Crystallography Open Database"}, "values": {"static_permittivity": 25.2, "electronic_permittivity": 5.33, "ionic_permittivity": 19.9, "refractive_index": 2.31, "principal_refractive_indices": [2.284, 2.284, 2.356], "birefringence": 0.072, "reflectance_below_the_gap": 0.156, "electronic_polarisability_Å3_per_formula_unit": 13.3, "static_permittivity_tensor": [[24.9, 0, 0], [0, 24.9, 0], [0, 0, 26.0]], "electronic_permittivity_tensor": [[5.22, 0, 0], [0, 5.22, 0], [0, 0, 5.55]], "born_charges_e": [{"site": "La", "mean": 4.22, "tensor": [[3.98, 0.19, 0.03], [0.19, 3.98, 0.03], [0.16, 0.16, 4.68]]}, {"site": "Ni", "mean": 1.82, "tensor": [[1.82, 0.01, 0], [0.01, 1.82, 0], [0.1, 0.1, 1.82]]}, {"site": "O1", "mean": -2.45, "tensor": [[-2.53, 0.13, 0], [0.13, -2.53, 0], [0, 0, -2.3]]}, {"site": "O2", "mean": -2.5, "tensor": [[-2.59, 0.22, 0], [0.22, -2.59, 0], [0, 0, -2.31]]}, {"site": "O3", "mean": -2.65, "tensor": [[-2.34, 0.06, 0.28], [0.06, -2.34, 0.28], [0.3, 0.3, -3.29]]}], "infrared_active_frequencies_cm-1": [73, 115, 131, 142, 158, 163, 179, 226, 237, 254, 278, 302, 320, 338, 350, 402, 492, 601, 638], "permittivity_that_each_adds": [0.0, 0.03, 0.0, 2.66, 0.21, 6.27, 0.62, 0.98, 5.58, 0.62, 0.14, 0.15, 1.22, 0.82, 0.09, 0.09, 0.15, 0.12, 0.12], "other_optical_frequencies_cm-1": [75, 101, 101, 113, 122, 123, 126, 127, 132, 136, 137, 150, 159, 167, 172, 180, 196, 201, 208, 219, 235, 235, 253, 277, 284, 285, 298, 319, 328, 332, 342, 351, 353, 399, 417, 458, 479, 511, 573, 682], "highest_polar_longitudinal_frequency_cm-1": 663}, "ground_state": {"method": "r²SCAN+U", "program": "dft", "energy_above_hull_meV_per_atom": 10, "magnetic_order": "antiferromagnetic"}, "notes_on_the_results": {"notes": ["Perturbation theory here doesn't take r²SCAN+U with spin, so the crystal was relaxed again in PBEsol+U, with a U of 6.2 eV on Ni. These results are for that crystal, and the structure that is given is the one from which it began. The new cell is 1.6% smaller, and its gap on the k-mesh is 2.62 eV.", "Of the 19.9 that the ions add to the mean permittivity, 6.27 comes from the vibration at 163 cm⁻¹ (kinetic energy 37% Ni, 35% O and 28% La), 5.58 from that at 237 cm⁻¹ (74% O, 15% Ni and 10% La) and 2.66 from that at 142 cm⁻¹ (68% Ni and 24% O). The polar vibrations' mean frequency, weighted by what each adds and taken over inverse squares, is 190 cm⁻¹.", "The lowest optical vibration's kinetic energy is 75% La and 15% Ni, and the highest one's 100% O.", "The structure's symmetry forbids piezoelectricity."]}, "run_times": {"this_property": ["PBEsol+U single point (28 atoms, 24 k-points, spin-polarised): 71 s on 4 vCPUs (AMD EPYC).", "PBEsol+U single point (28 atoms, 100 k-points, spin-polarised): 24 s on 16 vCPUs (AMD EPYC).", "PBEsol+U relaxation (28 atoms, 24 k-points, spin-polarised, 7 steps): 2.0 min on 16 vCPUs (AMD EPYC).", "PBEsol+U single point with band energies, 3 runs (28 atoms, 100 k-points, spin-polarised): from 29 s (bands at 33 k-points) to 74 s (bands at 17 k-points) on 16 vCPUs (AMD EPYC), summing to 2.4 min.", "PBEsol+U DFPT Γ-point phonons, permittivity and Born charges with their ground state (28 atoms, 24 k-points, 288-point k-mesh for the field's response in a reduced basis, spin-polarised): 11 min on 32 vCPUs (AMD EPYC).", "Together these used 7.0 vCPU-hours."]}}